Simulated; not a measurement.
{"formula": "RbPbCrCl6", "space_group": "P312", "property": "relaxed structure and formation energy", "method": {"name": "r²SCAN+U+rVV10 (U = 1 eV on Cr)", "program": "dft", "known_error": "On oxides and halides with a U in our tests, it missed measured formation enthalpies by 0.03 eV per atom and volumes by 2% on average. Its competing phases and elements may have used any of our builds. Put on one zero, their energies agreed within 0.13 meV per atom in nine of ten, but about one magnetic run in fifty ended in another state."}, "notes": ["A learned potential took the relaxation's first steps, and DFT finished it. No distortion of lower symmetry was looked for, except any that an order of spins or orbitals brings, so the crystal may be unstable against one.", "The values with spin–orbit coupling rest on a further run, with no atom moved and the spins started along c. All the others leave it out. In our tests on four compounds of Pb, formation energies lay 0.12 eV per atom below measured enthalpies on average without the coupling, and 0.03 below with it.", "The hull is built from a list of measured and predicted phases of these elements, in the same method. Most of those were relaxed by a learned potential and then loosely by DFT, which in a few left the potential's cell as it was.", "The energies of the metals with a U, and of O₂, F₂ and Cl₂, each have a shift that is fitted to measured formation enthalpies.", "The formation energy is relative to bcc Rb, fcc Pb, Cr's fitted energy and Cl₂'s fitted energy.", "Our list of phases has no other structure of this formula, so none was compared.", "Its gap is called direct or indirect in the zone of the magnetic cell, which is twice as large as the crystal's primitive cell and folds its bands.", "In our tests on five chlorides and bromides, the gap in r²SCAN with a U was up to 1.5 eV too narrow.", "r²SCAN+U+rVV10 can choose the wrong magnetic order, or give one to a crystal that really has none."], "structure": {"cell": {"a": 6.954, "c": 6.675}, "sites": [["Rb", "1a", 0, 0, 0], ["Pb", "1d", "1/3", "2/3", 0.5], ["Cr", "1f", "2/3", "1/3", 0.5], ["Cl", "6l", 0.3952, 0.0551, 0.7093]], "relaxed_in": "r²SCAN+U+rVV10 (U = 1 eV on Cr)", "before_relaxation": {"source": "a calculated one from the Alexandria database", "space_group": "P312", "cell": {"a": 7.03, "c": 6.988}, "sites": [["Rb", "1a", 0, 0, 0], ["Pb", "1d", "1/3", "2/3", 0.5], ["Cr", "1f", "2/3", "1/3", 0.5], ["Cl", "6l", 0.3973, 0.0564, 0.7004]]}}, "values": {"formation_energy_eV_per_atom": -1.557, "energy_above_hull_meV_per_atom": 75, "band_gap_eV": 2.5, "gap_is_direct": false, "least_direct_gap_eV": 2.51, "density_g_per_cm3": 3.31, "volume_Å3_per_atom": 31.07, "magnetic_order": "antiferromagnetic", "kind_of_order_is_decided_in_this_method": true, "net_moment_μB_per_formula_unit": 0.0, "formation_energy_with_spin_orbit_eV_per_atom": -1.522, "band_gap_with_spin_orbit_eV": 2.46, "dimensions_of_bonding": 3, "is_polar": false, "nearest_neighbours_Å": {"Cr–Cl": 2.37, "Pb–Cl": 2.88, "Rb–Cl": 3.23}, "neighbours": {"Rb": "6 Cl at 3.23 Å [RbCl₆ octahedron, angles 85 to 101°]", "Pb": "6 Cl at 2.88 Å [PbCl₆ octahedron, angles 71 to 98°]", "Cr": "6 Cl at 2.37 Å [CrCl₆ octahedron]", "Cl": "1 Cr at 2.37 Å, 1 Pb at 2.88 Å (Cr–Cl–Pb 99°) and 1 Rb at 3.23 Å"}, "lowest_mixture_of_other_formulas": [{"formula": "Rb3Cr2Cl9", "space_group": "P6_3/mmc", "share_of_atoms": 0.518, "formation_energy_eV_per_atom": -1.846, "structure_is_by_analogy": true}, {"formula": "PbCl2", "space_group": "Pnma", "share_of_atoms": 0.333, "formation_energy_eV_per_atom": -1.389, "structure_is_from": "the Materials Project"}, {"formula": "CrCl3", "space_group": "R-3", "share_of_atoms": 0.148, "formation_energy_eV_per_atom": -1.428, "structure_is_from": "the Materials Project"}], "energy_above_that_mixture_meV_per_atom": 75}, "notes_on_the_results": {"notes": ["Through its 6 Cl, Pb shares edges with 3 Cr. Through its 6 Cl, Cr shares edges with 3 Pb. That count leaves out Rb.", "Occupations of the d shells' natural orbitals, out of 1 for each spin, with U = 1 eV on Cr: Cr, majority 0.98 × 3, 0.36 × 2 and minority 0.25 × 2, 0.08 × 3."]}, "run_times": {"relaxation_and_ground_state": ["The learned potential PET-OMat, first guess at the structure, which DFT may not use (9 atoms): 9 s on 4 vCPUs (AMD EPYC).", "r²SCAN+U+rVV10 single point, 5 runs: from 12 s (9 atoms, 4×4×4 k-mesh, light settings) to 35 s (9 atoms, 150 k-points, spin-polarised) on 4 vCPUs (Intel Xeon), summing to 1.8 min.", "r²SCAN+U+rVV10 single point, 4 runs (spin-polarised): from 12 s (18 atoms, 32 k-points, light settings) to 31 s (18 atoms, 96 k-points) on 16 vCPUs (Intel Xeon), summing to 71 s.", "r²SCAN+U+rVV10 relaxation (9 atoms, 4×4×4 k-mesh, spin-polarised, 7 steps): 18 s on 16 vCPUs (Intel Xeon).", "r²SCAN+U+rVV10 single point with band energies, 3 runs (18 atoms, spin-polarised): from 27 s (12 k-points, bands at 12 k-points) to 90 s (96 k-points, bands at 52 k-points) on 16 vCPUs (Intel Xeon), summing to 3.0 min.", "r²SCAN+U+rVV10+SOC single point with band energies (18 atoms, 12 k-points, bands at 12 k-points): 21 s on 16 vCPUs (AMD EPYC).", "Together these used 85 vCPU-minutes."]}}